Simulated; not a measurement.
{"series": "A molecule breaks one of a surface atom's bonds (the etchant: HF; the proton's relay: none; the atom's end groups: F(OH); the atom's bonds to the solid: 2; the kind of bond: one to the solid)", "what_changes": "the surface and its site", "about": "These values are gathered from the members' own records, and the series may have further members that aren't given here. A pair of members is compared in the methods that have both. The methods disagree on it if two put it in opposite orders, each by more than any stated margin, and it's otherwise too close to tell if one is within that margin. Signs are counted likewise. A percentage is null where the mean size is within the margin. Agreement between methods doesn't show that they're right.", "quantities": [{"quantity": "the barrier from the lowest earlier minimum on the surface to the saddle, in eV", "methods_and_checks": ["Plane-wave PAW DFT on slabs in the DFT code, with no zero-point terms. A learned potential proposed the structures, r²SCAN+rVV10 converged them, and any other method is a single point on those. Where 17 saddles from the same search were set against experiments, mostly for small molecules on silicon and metals, r²SCAN+rVV10's energy from the gas was off by 0.38 eV on average (70% of their mean size), and too low in 16. Against seven measured activation energies of eliminations from silanes, halodisilanes and germanes in the gas, r²SCAN+rVV10 with zero-point terms was off by 0.18 eV on average (8%), and missed our mark on the changes between like reactions (0.28 eV off, or about 100% of their mean size). On those molecules ωB97M-V (7%) and CCSD(T) (5%) met our marks. The highest step of one atom's removal didn't predict the measured activation energies of eight whole etches of Si and SiO₂, and missed our mark. Three of those, all by halogens or their atoms, had a stage for which no path to a stable product was found, and the other five were off by 0.8 eV on average (about 80%). RPBE has no dispersion term, so can put a state that dispersion binds, as it does a large adsorbed molecule, far too high. The methods' agreement is therefore also counted without it. A value “on a cluster” is a hybrid's on the slab, corrected to the named method on a cluster that is cut from it, and so isn't independent of that hybrid's."], "members": [{"member": "amorphous SiO₂ with 4.1 OH per nm²; site 2; (*O)₂SiF(OH); bond to *O (a back bond)", "note": "Its own record lists a doubt.", "r²SCAN+rVV10": 1.1, "CCSD(T) on a cluster": 1.27, "HSE06-D3(BJ)": 1.19, "rev-vdW-DF2": 1.09, "RPBE": 1.18, "ωB97M-V": 1.16}, {"member": "α-quartz SiO₂(0001) with 9.7 geminal silanols per nm²; site 1; (*O)₂SiF(OH); bond to *O (a back bond)", "r²SCAN+rVV10": 1.63, "CCSD(T) on a cluster": 1.78, "HSE06-D3(BJ)": 1.75, "rev-vdW-DF2": 1.63, "RPBE": 1.73, "ωB97M-V": 1.68}], "agreement": {"margin": 0.03, "all methods but CCSD(T) on a cluster and RPBE": {"on_each_member's_sign": {"agree": 2, "disagree": 0}, "on_each_pair's_order": {"agree": 1, "disagree": 0}}, "all methods": {"on_each_member's_sign": {"agree": 2, "disagree": 0}, "on_each_pair's_order": {"agree": 1, "disagree": 0}}, "HSE06-D3(BJ) against r²SCAN+rVV10": {"on_each_member's_sign": {"agree": 2, "disagree": 0}, "on_each_pair's_order": {"agree": 1, "disagree": 0}, "mean_difference": 0.105, "mean_absolute_difference_as_percent_of_the_mean_size": 7.7, "mean_absolute_difference_in_changes_between_members_as_percent_of_their_mean_size": 5.7}, "rev-vdW-DF2 against r²SCAN+rVV10": {"on_each_member's_sign": {"agree": 2, "disagree": 0}, "on_each_pair's_order": {"agree": 1, "disagree": 0}, "mean_difference": -0.005, "mean_absolute_difference_as_percent_of_the_mean_size": 0.4, "mean_absolute_difference_in_changes_between_members_as_percent_of_their_mean_size": 1.9}, "ωB97M-V against r²SCAN+rVV10": {"on_each_member's_sign": {"agree": 2, "disagree": 0}, "on_each_pair's_order": {"agree": 1, "disagree": 0}, "mean_difference": 0.055, "mean_absolute_difference_as_percent_of_the_mean_size": 4.0, "mean_absolute_difference_in_changes_between_members_as_percent_of_their_mean_size": 1.9}, "CCSD(T) on a cluster against r²SCAN+rVV10": {"on_each_member's_sign": {"agree": 2, "disagree": 0}, "on_each_pair's_order": {"agree": 1, "disagree": 0}, "mean_difference": 0.16, "mean_absolute_difference_as_percent_of_the_mean_size": 11.7, "mean_absolute_difference_in_changes_between_members_as_percent_of_their_mean_size": 3.8}, "RPBE against r²SCAN+rVV10": {"on_each_member's_sign": {"agree": 2, "disagree": 0}, "on_each_pair's_order": {"agree": 1, "disagree": 0}, "mean_difference": 0.09, "mean_absolute_difference_as_percent_of_the_mean_size": 6.6, "mean_absolute_difference_in_changes_between_members_as_percent_of_their_mean_size": 3.8}}}, {"quantity": "the largest rise on the whole way from the reactants to the products, any desorption included, in eV", "methods_and_checks": ["Plane-wave PAW DFT on slabs in the DFT code, with no zero-point terms. A learned potential proposed the structures, r²SCAN+rVV10 converged them, and any other method is a single point on those. Where 17 saddles from the same search were set against experiments, mostly for small molecules on silicon and metals, r²SCAN+rVV10's energy from the gas was off by 0.38 eV on average (70% of their mean size), and too low in 16. Against seven measured activation energies of eliminations from silanes, halodisilanes and germanes in the gas, r²SCAN+rVV10 with zero-point terms was off by 0.18 eV on average (8%), and missed our mark on the changes between like reactions (0.28 eV off, or about 100% of their mean size). On those molecules ωB97M-V (7%) and CCSD(T) (5%) met our marks. The highest step of one atom's removal didn't predict the measured activation energies of eight whole etches of Si and SiO₂, and missed our mark. Three of those, all by halogens or their atoms, had a stage for which no path to a stable product was found, and the other five were off by 0.8 eV on average (about 80%). RPBE has no dispersion term, so can put a state that dispersion binds, as it does a large adsorbed molecule, far too high. The methods' agreement is therefore also counted without it. A value “on a cluster” is a hybrid's on the slab, corrected to the named method on a cluster that is cut from it, and so isn't independent of that hybrid's."], "members": [{"member": "amorphous SiO₂ with 4.1 OH per nm²; site 2; (*O)₂SiF(OH); bond to *O (a back bond)", "note": "Its own record lists a doubt.", "r²SCAN+rVV10": 1.1, "CCSD(T) on a cluster": 1.27, "HSE06-D3(BJ)": 1.19, "rev-vdW-DF2": 1.09, "RPBE": 1.18, "ωB97M-V": 1.16}, {"member": "α-quartz SiO₂(0001) with 9.7 geminal silanols per nm²; site 1; (*O)₂SiF(OH); bond to *O (a back bond)", "r²SCAN+rVV10": 1.63, "CCSD(T) on a cluster": 1.78, "HSE06-D3(BJ)": 1.75, "rev-vdW-DF2": 1.63, "RPBE": 1.73, "ωB97M-V": 1.68}], "agreement": {"margin": 0.03, "all methods but CCSD(T) on a cluster and RPBE": {"on_each_member's_sign": {"agree": 2, "disagree": 0}, "on_each_pair's_order": {"agree": 1, "disagree": 0}}, "all methods": {"on_each_member's_sign": {"agree": 2, "disagree": 0}, "on_each_pair's_order": {"agree": 1, "disagree": 0}}, "HSE06-D3(BJ) against r²SCAN+rVV10": {"on_each_member's_sign": {"agree": 2, "disagree": 0}, "on_each_pair's_order": {"agree": 1, "disagree": 0}, "mean_difference": 0.105, "mean_absolute_difference_as_percent_of_the_mean_size": 7.7, "mean_absolute_difference_in_changes_between_members_as_percent_of_their_mean_size": 5.7}, "rev-vdW-DF2 against r²SCAN+rVV10": {"on_each_member's_sign": {"agree": 2, "disagree": 0}, "on_each_pair's_order": {"agree": 1, "disagree": 0}, "mean_difference": -0.005, "mean_absolute_difference_as_percent_of_the_mean_size": 0.4, "mean_absolute_difference_in_changes_between_members_as_percent_of_their_mean_size": 1.9}, "ωB97M-V against r²SCAN+rVV10": {"on_each_member's_sign": {"agree": 2, "disagree": 0}, "on_each_pair's_order": {"agree": 1, "disagree": 0}, "mean_difference": 0.055, "mean_absolute_difference_as_percent_of_the_mean_size": 4.0, "mean_absolute_difference_in_changes_between_members_as_percent_of_their_mean_size": 1.9}, "CCSD(T) on a cluster against r²SCAN+rVV10": {"on_each_member's_sign": {"agree": 2, "disagree": 0}, "on_each_pair's_order": {"agree": 1, "disagree": 0}, "mean_difference": 0.16, "mean_absolute_difference_as_percent_of_the_mean_size": 11.7, "mean_absolute_difference_in_changes_between_members_as_percent_of_their_mean_size": 3.8}, "RPBE against r²SCAN+rVV10": {"on_each_member's_sign": {"agree": 2, "disagree": 0}, "on_each_pair's_order": {"agree": 1, "disagree": 0}, "mean_difference": 0.09, "mean_absolute_difference_as_percent_of_the_mean_size": 6.6, "mean_absolute_difference_in_changes_between_members_as_percent_of_their_mean_size": 3.8}}}, {"quantity": "the saddle's energy from the gas, in eV", "methods_and_checks": ["Plane-wave PAW DFT on slabs in the DFT code, with no zero-point terms. A learned potential proposed the structures, r²SCAN+rVV10 converged them, and any other method is a single point on those. Where 17 saddles from the same search were set against experiments, mostly for small molecules on silicon and metals, r²SCAN+rVV10's energy from the gas was off by 0.38 eV on average (70% of their mean size), and too low in 16. Against seven measured activation energies of eliminations from silanes, halodisilanes and germanes in the gas, r²SCAN+rVV10 with zero-point terms was off by 0.18 eV on average (8%), and missed our mark on the changes between like reactions (0.28 eV off, or about 100% of their mean size). On those molecules ωB97M-V (7%) and CCSD(T) (5%) met our marks. The highest step of one atom's removal didn't predict the measured activation energies of eight whole etches of Si and SiO₂, and missed our mark. Three of those, all by halogens or their atoms, had a stage for which no path to a stable product was found, and the other five were off by 0.8 eV on average (about 80%). RPBE has no dispersion term, so can put a state that dispersion binds, as it does a large adsorbed molecule, far too high. The methods' agreement is therefore also counted without it. A value “on a cluster” is a hybrid's on the slab, corrected to the named method on a cluster that is cut from it, and so isn't independent of that hybrid's."], "members": [{"member": "amorphous SiO₂ with 4.1 OH per nm²; site 2; (*O)₂SiF(OH); bond to *O (a back bond)", "note": "Its own record lists a doubt.", "r²SCAN+rVV10": 0.31, "CCSD(T) on a cluster": 0.58, "HSE06-D3(BJ)": 0.53, "rev-vdW-DF2": 0.41, "RPBE": 0.89, "ωB97M-V": 0.44}, {"member": "α-quartz SiO₂(0001) with 9.7 geminal silanols per nm²; site 1; (*O)₂SiF(OH); bond to *O (a back bond)", "r²SCAN+rVV10": 1.06, "CCSD(T) on a cluster": 1.32, "HSE06-D3(BJ)": 1.23, "rev-vdW-DF2": 1.11, "RPBE": 1.49, "ωB97M-V": 1.21}], "agreement": {"margin": 0.03, "all methods but CCSD(T) on a cluster and RPBE": {"on_each_member's_sign": {"agree": 2, "disagree": 0}, "on_each_pair's_order": {"agree": 1, "disagree": 0}}, "all methods": {"on_each_member's_sign": {"agree": 2, "disagree": 0}, "on_each_pair's_order": {"agree": 1, "disagree": 0}}, "HSE06-D3(BJ) against r²SCAN+rVV10": {"on_each_member's_sign": {"agree": 2, "disagree": 0}, "on_each_pair's_order": {"agree": 1, "disagree": 0}, "mean_difference": 0.195, "mean_absolute_difference_as_percent_of_the_mean_size": 28.5, "mean_absolute_difference_in_changes_between_members_as_percent_of_their_mean_size": 6.7}, "rev-vdW-DF2 against r²SCAN+rVV10": {"on_each_member's_sign": {"agree": 2, "disagree": 0}, "on_each_pair's_order": {"agree": 1, "disagree": 0}, "mean_difference": 0.075, "mean_absolute_difference_as_percent_of_the_mean_size": 10.9, "mean_absolute_difference_in_changes_between_members_as_percent_of_their_mean_size": 6.7}, "ωB97M-V against r²SCAN+rVV10": {"on_each_member's_sign": {"agree": 2, "disagree": 0}, "on_each_pair's_order": {"agree": 1, "disagree": 0}, "mean_difference": 0.14, "mean_absolute_difference_as_percent_of_the_mean_size": 20.4, "mean_absolute_difference_in_changes_between_members_as_percent_of_their_mean_size": 2.7}, "CCSD(T) on a cluster against r²SCAN+rVV10": {"on_each_member's_sign": {"agree": 2, "disagree": 0}, "on_each_pair's_order": {"agree": 1, "disagree": 0}, "mean_difference": 0.265, "mean_absolute_difference_as_percent_of_the_mean_size": 38.7, "mean_absolute_difference_in_changes_between_members_as_percent_of_their_mean_size": 1.3}, "RPBE against r²SCAN+rVV10": {"on_each_member's_sign": {"agree": 2, "disagree": 0}, "on_each_pair's_order": {"agree": 1, "disagree": 0}, "mean_difference": 0.505, "mean_absolute_difference_as_percent_of_the_mean_size": 73.7, "mean_absolute_difference_in_changes_between_members_as_percent_of_their_mean_size": 20.0}}}, {"quantity": "the adsorption energy, in eV", "methods_and_checks": ["Plane-wave PAW DFT on slabs in the DFT code, with no zero-point terms. A learned potential proposed the structures, r²SCAN+rVV10 converged them, and any other method is a single point on those. Where 17 saddles from the same search were set against experiments, mostly for small molecules on silicon and metals, r²SCAN+rVV10's energy from the gas was off by 0.38 eV on average (70% of their mean size), and too low in 16. Against seven measured activation energies of eliminations from silanes, halodisilanes and germanes in the gas, r²SCAN+rVV10 with zero-point terms was off by 0.18 eV on average (8%), and missed our mark on the changes between like reactions (0.28 eV off, or about 100% of their mean size). On those molecules ωB97M-V (7%) and CCSD(T) (5%) met our marks. The highest step of one atom's removal didn't predict the measured activation energies of eight whole etches of Si and SiO₂, and missed our mark. Three of those, all by halogens or their atoms, had a stage for which no path to a stable product was found, and the other five were off by 0.8 eV on average (about 80%). RPBE has no dispersion term, so can put a state that dispersion binds, as it does a large adsorbed molecule, far too high. The methods' agreement is therefore also counted without it. A value “on a cluster” is a hybrid's on the slab, corrected to the named method on a cluster that is cut from it, and so isn't independent of that hybrid's."], "members": [{"member": "amorphous SiO₂ with 4.1 OH per nm²; site 2; (*O)₂SiF(OH); bond to *O (a back bond)", "note": "Its own record lists a doubt.", "r²SCAN+rVV10": -0.79, "CCSD(T) on a cluster": -0.69, "HSE06-D3(BJ)": -0.66, "rev-vdW-DF2": -0.68, "RPBE": -0.29, "ωB97M-V": -0.72}, {"member": "α-quartz SiO₂(0001) with 9.7 geminal silanols per nm²; site 1; (*O)₂SiF(OH); bond to *O (a back bond)", "r²SCAN+rVV10": -0.57, "CCSD(T) on a cluster": -0.46, "HSE06-D3(BJ)": -0.52, "rev-vdW-DF2": -0.52, "RPBE": -0.24, "ωB97M-V": -0.47}], "agreement": {"margin": 0.03, "all methods but CCSD(T) on a cluster and RPBE": {"on_each_member's_sign": {"agree": 2, "disagree": 0}, "on_each_pair's_order": {"agree": 1, "disagree": 0}}, "all methods": {"on_each_member's_sign": {"agree": 2, "disagree": 0}, "on_each_pair's_order": {"agree": 1, "disagree": 0}}, "HSE06-D3(BJ) against r²SCAN+rVV10": {"on_each_member's_sign": {"agree": 2, "disagree": 0}, "on_each_pair's_order": {"agree": 1, "disagree": 0}, "mean_difference": 0.09, "mean_absolute_difference_as_percent_of_the_mean_size": 13.2, "mean_absolute_difference_in_changes_between_members_as_percent_of_their_mean_size": 36.4}, "rev-vdW-DF2 against r²SCAN+rVV10": {"on_each_member's_sign": {"agree": 2, "disagree": 0}, "on_each_pair's_order": {"agree": 1, "disagree": 0}, "mean_difference": 0.08, "mean_absolute_difference_as_percent_of_the_mean_size": 11.8, "mean_absolute_difference_in_changes_between_members_as_percent_of_their_mean_size": 27.3}, "ωB97M-V against r²SCAN+rVV10": {"on_each_member's_sign": {"agree": 2, "disagree": 0}, "on_each_pair's_order": {"agree": 1, "disagree": 0}, "mean_difference": 0.085, "mean_absolute_difference_as_percent_of_the_mean_size": 12.5, "mean_absolute_difference_in_changes_between_members_as_percent_of_their_mean_size": 13.6}, "CCSD(T) on a cluster against r²SCAN+rVV10": {"on_each_member's_sign": {"agree": 2, "disagree": 0}, "on_each_pair's_order": {"agree": 1, "disagree": 0}, "mean_difference": 0.105, "mean_absolute_difference_as_percent_of_the_mean_size": 15.4, "mean_absolute_difference_in_changes_between_members_as_percent_of_their_mean_size": 4.5}, "RPBE against r²SCAN+rVV10": {"on_each_member's_sign": {"agree": 2, "disagree": 0}, "on_each_pair's_order": {"agree": 1, "disagree": 0}, "mean_difference": 0.415, "mean_absolute_difference_as_percent_of_the_mean_size": 61.0, "mean_absolute_difference_in_changes_between_members_as_percent_of_their_mean_size": 77.3}}}, {"quantity": "the reaction energy, in eV", "methods_and_checks": ["Plane-wave PAW DFT on slabs in the DFT code, with no zero-point terms. A learned potential proposed the structures, r²SCAN+rVV10 converged them, and any other method is a single point on those. Where 17 saddles from the same search were set against experiments, mostly for small molecules on silicon and metals, r²SCAN+rVV10's energy from the gas was off by 0.38 eV on average (70% of their mean size), and too low in 16. Against seven measured activation energies of eliminations from silanes, halodisilanes and germanes in the gas, r²SCAN+rVV10 with zero-point terms was off by 0.18 eV on average (8%), and missed our mark on the changes between like reactions (0.28 eV off, or about 100% of their mean size). On those molecules ωB97M-V (7%) and CCSD(T) (5%) met our marks. The highest step of one atom's removal didn't predict the measured activation energies of eight whole etches of Si and SiO₂, and missed our mark. Three of those, all by halogens or their atoms, had a stage for which no path to a stable product was found, and the other five were off by 0.8 eV on average (about 80%). RPBE has no dispersion term, so can put a state that dispersion binds, as it does a large adsorbed molecule, far too high. The methods' agreement is therefore also counted without it. A value “on a cluster” is a hybrid's on the slab, corrected to the named method on a cluster that is cut from it, and so isn't independent of that hybrid's."], "members": [{"member": "amorphous SiO₂ with 4.1 OH per nm²; site 2; (*O)₂SiF(OH); bond to *O (a back bond)", "note": "Its own record lists a doubt. It's to the lowest product found, which is at another bond or site than the path. The path's own is -0.42 eV in r²SCAN+rVV10.", "r²SCAN+rVV10": -0.73, "CCSD(T) on a cluster": -0.65, "HSE06-D3(BJ)": -0.62, "rev-vdW-DF2": -0.68, "RPBE": -0.55, "ωB97M-V": -0.69}, {"member": "α-quartz SiO₂(0001) with 9.7 geminal silanols per nm²; site 1; (*O)₂SiF(OH); bond to *O (a back bond)", "note": "It's to the lowest product found, which is at another bond or site than the path. The path's own is -0.13 eV in r²SCAN+rVV10.", "r²SCAN+rVV10": -0.4, "CCSD(T) on a cluster": -0.29, "HSE06-D3(BJ)": -0.22, "rev-vdW-DF2": -0.25, "RPBE": -0.04, "ωB97M-V": -0.33}], "agreement": {"margin": 0.03, "all methods but CCSD(T) on a cluster and RPBE": {"on_each_member's_sign": {"agree": 2, "disagree": 0}, "on_each_pair's_order": {"agree": 1, "disagree": 0}}, "all methods": {"on_each_member's_sign": {"agree": 2, "disagree": 0}, "on_each_pair's_order": {"agree": 1, "disagree": 0}}, "HSE06-D3(BJ) against r²SCAN+rVV10": {"on_each_member's_sign": {"agree": 2, "disagree": 0}, "on_each_pair's_order": {"agree": 1, "disagree": 0}, "mean_difference": 0.145, "mean_absolute_difference_as_percent_of_the_mean_size": 25.7, "mean_absolute_difference_in_changes_between_members_as_percent_of_their_mean_size": 21.2}, "rev-vdW-DF2 against r²SCAN+rVV10": {"on_each_member's_sign": {"agree": 2, "disagree": 0}, "on_each_pair's_order": {"agree": 1, "disagree": 0}, "mean_difference": 0.1, "mean_absolute_difference_as_percent_of_the_mean_size": 17.7, "mean_absolute_difference_in_changes_between_members_as_percent_of_their_mean_size": 30.3}, "ωB97M-V against r²SCAN+rVV10": {"on_each_member's_sign": {"agree": 2, "disagree": 0}, "on_each_pair's_order": {"agree": 1, "disagree": 0}, "mean_difference": 0.055, "mean_absolute_difference_as_percent_of_the_mean_size": 9.7, "mean_absolute_difference_in_changes_between_members_as_percent_of_their_mean_size": 9.1}, "CCSD(T) on a cluster against r²SCAN+rVV10": {"on_each_member's_sign": {"agree": 2, "disagree": 0}, "on_each_pair's_order": {"agree": 1, "disagree": 0}, "mean_difference": 0.095, "mean_absolute_difference_as_percent_of_the_mean_size": 16.8, "mean_absolute_difference_in_changes_between_members_as_percent_of_their_mean_size": 9.1}, "RPBE against r²SCAN+rVV10": {"on_each_member's_sign": {"agree": 2, "disagree": 0}, "on_each_pair's_order": {"agree": 1, "disagree": 0}, "mean_difference": 0.27, "mean_absolute_difference_as_percent_of_the_mean_size": 47.8, "mean_absolute_difference_in_changes_between_members_as_percent_of_their_mean_size": 54.5}}}]}